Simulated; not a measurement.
{"formula": "FeCoIr", "space_group": "I4mm", "property": "magnetic ground state among collinear orders", "method": {"name": "r²SCAN", "program": "dft", "known_error": "On metals of V to Ni other than oxides and halides in our tests, it told rightly whether a magnet has a net moment or is an antiferromagnet in 82 of 96, made strong magnets' net moments 14% too large on average, and gave moments to 13 of 22 that have no magnetic order. Its competing phases and elements may have used any of our builds. Put on one zero, their energies agreed within 0.13 meV per atom in nine of ten, but about one magnetic run in fifty ended in another state."}, "notes": ["The moments are spins alone, and a site's is that within a sphere whose radius is about 0.4 of its atom's shortest bond.", "The values with spin–orbit coupling rest on a further run, with no atom moved and the spins started along c. All the others leave it out.", "Moments that are too large can reverse the polarisation's sign, as they do in iron.", "r²SCAN puts the magnetic metals Cr, Fe and Co too low in energy beside many of their compounds, so one that has been made can seem unstable, most of all where that element is among its competing phases.", "In our tests r²SCAN made most magnetic metals' net moments too large, a few by over half. A weak moment can be several times too large, and even a large one may not be real.", "The magnetic orders were compared without spin–orbit coupling, which is strong on Ir, and can change which is lowest."], "caution": "Some of these results are doubtful; see the notes after them.", "values": {"magnetic_order": "ferromagnetic", "kind_of_order_is_decided_in_this_method": true, "net_moment_μB_per_formula_unit": 5.88, "magnetisation_T": 1.81, "site_moments_μB": {"Fe": 3.15, "Co": 2.1, "Ir": 0.8}, "spin_polarisation_at_fermi_level_percent": -40, "with_spin_orbit": {"sizes_of_spin_moments_μB": {"Fe": 3.14, "Co": 2.1, "Ir": 0.79}, "net_spin_moment_μB_per_formula_unit": 5.86}, "without_it_on_the_same_k_points": {"sizes_of_spin_moments_μB": {"Fe": 3.15, "Co": 2.11, "Ir": 0.81}, "net_spin_moment_μB_per_formula_unit": 5.89}, "list_of_orders": [{"order": "parallel spins", "energy_meV_per_magnetic_atom": 0}, {"order": "spins opposed in none of the Co–Fe pairs at 2.45 Å and all at 3.16 Å", "energy_meV_per_magnetic_atom": 102}, {"order": "spins opposed in 1/4 of the Co–Fe pairs at 2.45 Å and none at 3.16 Å", "energy_meV_per_magnetic_atom": 181}, {"order": "parallel spins on Fe and Co with the smaller Co opposed (1.0 to 2.1 μB on Co)", "energy_meV_per_magnetic_atom": 260}, {"order": "Co opposed to Fe (spins opposed in all of the Co–Fe pairs at 2.45 Å and all at 3.16 Å) (1.6 μB on Co)", "energy_meV_per_magnetic_atom": 418}]}, "structure": {"cell": {"a": 2.9, "c": 9.005}, "sites": [["Fe", "2a", 0, 0, 0], ["Co", "2a", 0, 0, 0.3514], ["Ir", "2a", 0, 0, 0.6723]], "relaxed_in": "r²SCAN", "starting_structure": "a calculated one from the Alexandria database"}, "ground_state": {"method": "r²SCAN", "program": "dft", "energy_above_hull_meV_per_atom": 39}, "notes_on_the_results": {"notes": ["By their coarse meshes of k-points, the list's energies can be several meV off.", "The polarisation is averaged over about 0.1 eV, and is negative since it favours the minority spin.", "The crystal's relaxation moved far from the starting structure.", "The crystal's relaxation began in space group Imm2 with 3 atoms in the primitive cell, and ended within 0.03 Å of the higher symmetry of space group I4mm.", "This is the lowest state found from 17 collinear starts. The list's distances and energies, per Fe or Co atom, are from rougher runs with fewer k-points, on the structure relaxed from parallel spins. With the two compared states relaxed and with the full k-points, the best other state lies 101 meV per Fe or Co atom higher. The list leaves out further states, from +266 up."]}}